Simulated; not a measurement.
{"formula": "Sc5TiIn2", "space_group": "Amm2", "property": "a calculation that gave no result", "of": {"calculation": "magnetocrystalline anisotropy", "settings": {"functional": "r2SCAN", "self-consistent": false}}, "method": {"name": "magnetocrystalline anisotropy, for the crystal as relaxed in r²SCAN", "program": "dft"}, "notes": ["The remaining notes are on the crystal's structure and ground state.", "r²SCAN can give a metal moments that are too large, or that the real one lacks, and can choose the wrong order."], "structure": {"cell": {"a": 5.129, "b": 6.414, "c": 10.872}, "sites": [["Sc", "2a", 0, 0, 0], ["Sc", "4d", 0, 0.2507, 0.2546], ["Sc", "4e", 0.5, 0.2444, 0.5777], ["Ti", "2b", 0.5, 0, 0.3263], ["In", "2a", 0, 0, 0.5001], ["In", "2b", 0.5, 0, 0.8315]], "relaxed_in": "r²SCAN", "starting_structure": "a calculated one from the Open Quantum Materials Database"}, "ground_state": {"method": "r²SCAN", "program": "dft", "energy_above_hull_meV_per_atom": 17, "magnetic_order": "ferromagnetic"}, "notes_on_the_results": {"notes": ["The anisotropy is not settled, since the spins' response to spin–orbit coupling could not be solved."]}, "run_times": {"this_calculation": ["r²SCAN single point with force-theorem magnetic anisotropy, stopped by an error (8 atoms, 216 k-points, spin-polarised): 40 s on 16 vCPUs (AMD EPYC)."]}}